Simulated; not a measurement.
{"film": "amorphous SiO₂", "gas": "CH₄", "method": "Plane-wave PAW DFT in VASP 6.6.1, at Γ, in fixed periodic cells with one neutral molecule or atom of the gas. The learned potential PET-MAD-S 1.6, with D3, proposed the sites and paths, and chose the optimiser's steps. Any structure here was then relaxed on r²SCAN+rVV10's own forces, with a cutoff of 400 eV and VASP's standard PAW datasets for most non-metals. Those settings also gave the vibrations, and leave multiple bonds such as N₂'s about 1% too long. Energies are single points at those structures, with more accurate datasets and a cutoff of 600 eV, in r²SCAN+rVV10, rev-vdW-DF2, PBE0-D3(BJ) and r²SCAN. The last lacks long-range dispersion, and any of them may prefer another site or path than the first's. Spin is assumed to be absent. Energies have no zero-point or thermal term, unless they say so.", "cells": "The film is modelled by 6 periodic cells, with no surface, which were chosen from 12 for a low energy, a wide gap and few dangling bonds. First the learned potential PET-MAD-S 1.6 quenched them from the melt at a median of about 80 K/ps, with springs to keep hot anions from pairing. r²SCAN, in an earlier build of our DFT code, then aged each by keeping whichever of over 100 local disturbances lowered it, and r²SCAN+rVV10 relaxed it to zero stress. This case tried 5 of them, with their atoms relaxed again in VASP.", "check_against_measurements": "This case has no verdict of its own. r²SCAN+rVV10's medians, with zero-point energy, were compared with measurements by marks that were set beforehand. For He, Ne, H₂, O₂, Ar and N₂ in plain, melt-quenched amorphous SiO₂ they're 0.07 eV from silica glass's heats of solution on average, and five bind too strongly. That passes the mark of 0.1 eV, but is 64% of their mean size, so it shows little more than that they're small. SiO₂ of ordinary density that was built by bond switching does the same.", "known_errors": "These are in r²SCAN+rVV10, with percentages of the values' mean size. A case's cells scatter by 0.12 eV (33%) on average, as a standard deviation, so a median of five is itself rough. In cells of 22 films, nearly all of light elements, eight k-points, relaxing at the final settings, or single points in a second code (our DFT code) each moved the value by at most 0.006 eV (under 2%) on average, as did eight copies of the cell with one molecule, in the learned potential. A harder search from another seed found a site more than 0.05 eV lower in 1 of 30 cells, by 0.38 eV (57% of that one).", "film_alone": {"atoms_in_a_cell": {"O": 72, "Si": 36}, "density_g_per_cm3": 2.27, "median_gap_at_Γ_eV": {"r²SCAN+rVV10": 6.23, "rev-vdW-DF2": 5.43, "PBE0-D3(BJ)": 8.24, "r²SCAN": 6.36}}, "definitions": "A cell's energy of solution is that of moving one molecule or atom from the vacuum to the lowest site found in that cell, and is negative where it binds. The gas has to stay whole, with no new covalent bond, though it may bind to a metal's ion, and H₂O, NH₃, HF and H₂ to any cation. The potential relaxed it from dozens of starts in each cell, and r²SCAN+rVV10 from the lowest few of those. A real film also has rare sites that cells so small lack, which could hold the first of a gas more tightly. The gas's vibrations are harmonic, with the film held. One whose force constant is negative or under 0.05 eV/Å² is listed as soft, and is raised to that wherever it's used. The film's strain energy is that of its atoms as they stand, with the gas taken away, minus the relaxed film's. Two of the film's atoms count as bonded up to 0.33 Å beyond their covalent radii's sum, but not a metal to a metal, Si or Ge, nor two cations that only share an edge. A bond is listed as broken or made only if their distance also changes by more than 0.5 Å.", "cells_with_a_value": 5, "free_gas_in_r²SCAN+rVV10": {"bonds_Å": [1.09, 1.09, 1.09, 1.09], "wavenumbers_per_cm": [1320, 1320, 1320, 1560, 1560, 3020, 3140, 3140, 3150]}, "median_energy_of_solution_eV": {"r²SCAN+rVV10": -0.3, "rev-vdW-DF2": -0.29, "PBE0-D3(BJ)": -0.34, "r²SCAN": -0.08}, "methods_with_dispersion_agree": {"on_the_sign": true, "spread_eV": 0.05, "as_a_percent_of_r²SCAN+rVV10's": 17}, "r²SCAN+rVV10's_median_with_the_gas's_zero-point_energy_eV": -0.27, "by_cell": {"cell 1": {"energy_above_the_free_gas_eV": {"r²SCAN+rVV10": -0.29, "rev-vdW-DF2": -0.22, "PBE0-D3(BJ)": -0.28, "r²SCAN": -0.03}, "r²SCAN+rVV10": {"zero-point_energy_above_the_free_gas's_eV": 0.05, "gas's_wavenumbers_per_cm": [70, "soft", 130, 160, 180, 230, 1300, 1310, 1320, 1540, 1540, 3020, 3130, 3150, 3160], "gas's_bonds_Å": [1.09, 1.09, 1.092, 1.092], "nearest_contacts_Å": "H···O 2.68, H···O 2.69, H···O 2.71, H···O 2.73, H···O 2.78, H···O 2.86", "gas's_Bader_charge": 0.0, "from_its_centre_to_the_untouched_film's_nearest_atom_Å": 3.01, "film's_largest_move_Å": "O 0.07", "film's_strain_energy_eV": 0.01, "film's_bonds_changed": "none", "gas's_atoms_from_its_centre_Å": "C 0.00 0.00 0.00; H -0.70 -0.67 0.50; H 1.00 -0.11 0.43; H -0.34 1.03 0.13; H 0.04 -0.24 -1.06", "film's_atoms_within_4_Å_of_that_centre": "O -2.79 -0.45 -1.24; O 2.22 2.17 -0.39; O 0.17 -2.66 2.08; O 2.08 1.68 2.11; O 0.17 -3.47 -0.41; O -1.43 -2.40 -2.22; Si -2.73 -2.05 -1.34; O -2.64 1.16 2.32; O 1.55 1.58 -2.98; O -2.53 -2.72 0.12; O 2.36 -2.79 0.75; Si 0.95 -3.54 0.97; O -3.36 1.85 -0.08; O 2.72 -0.89 2.60; O -1.78 -1.15 3.24; Si 2.60 2.78 1.06; Si 2.46 2.44 -1.95"}}, "cell 2": {"energy_above_the_free_gas_eV": {"r²SCAN+rVV10": -0.38, "rev-vdW-DF2": -0.39, "PBE0-D3(BJ)": -0.4, "r²SCAN": -0.14}, "r²SCAN+rVV10": {"zero-point_energy_above_the_free_gas's_eV": 0.03, "gas's_wavenumbers_per_cm": ["soft", "soft", "soft", 70, "soft", 150, 1300, 1310, 1310, 1540, 1540, 3000, 3120, 3120, 3130], "gas's_bonds_Å": [1.092, 1.092, 1.093, 1.093], "nearest_contacts_Å": "H···O 2.87, H···O 2.93, H···O 2.99, H···O 3.08, H···O 3.17, H···O 3.21", "gas's_Bader_charge": 0.0, "from_its_centre_to_the_untouched_film's_nearest_atom_Å": 3.51, "film's_largest_move_Å": "O 0.01", "film's_strain_energy_eV": 0.0, "film's_bonds_changed": "none", "gas's_atoms_from_its_centre_Å": "C 0.00 0.00 0.00; H -1.07 -0.10 -0.19; H 0.15 0.46 0.98; H 0.45 0.63 -0.77; H 0.47 -0.99 -0.02", "film's_atoms_within_4_Å_of_that_centre": "O -1.17 3.30 -0.22; O 0.52 -1.00 -3.38; O 2.37 -2.32 1.67; O -3.28 1.81 -0.38; O -0.48 -3.65 0.92; O 0.14 -2.27 3.06; O -2.39 -2.14 2.10; O -1.14 -2.93 -2.33; O -2.24 2.54 1.98; Si -2.57 2.99 0.47; Si -1.07 -3.05 2.33"}}, "cell 3": {"energy_above_the_free_gas_eV": {"r²SCAN+rVV10": -0.34, "rev-vdW-DF2": -0.29, "PBE0-D3(BJ)": -0.34, "r²SCAN": -0.08}, "r²SCAN+rVV10": {"zero-point_energy_above_the_free_gas's_eV": 0.04, "gas's_wavenumbers_per_cm": ["soft", "soft", 100, 130, 150, 200, 1310, 1310, 1320, 1540, 1540, 3010, 3130, 3140, 3140], "gas's_bonds_Å": [1.091, 1.091, 1.091, 1.092], "nearest_contacts_Å": "H···O 2.65, H···O 2.66, H···O 2.71, H···O 2.83, H···O 2.83, H···O 2.87", "gas's_Bader_charge": 0.01, "from_its_centre_to_the_untouched_film's_nearest_atom_Å": 3.24, "film's_largest_move_Å": "O 0.05", "film's_strain_energy_eV": 0.0, "film's_bonds_changed": "none", "gas's_atoms_from_its_centre_Å": "C 0.00 0.00 0.00; H -0.99 0.38 -0.26; H 0.44 0.63 0.77; H 0.64 0.01 -0.88; H -0.09 -1.02 0.37", "film's_atoms_within_4_Å_of_that_centre": "O -1.33 1.22 -2.75; O -1.92 0.01 2.82; O 2.42 2.21 -0.95; O 1.18 -0.32 3.20; O -2.26 -1.35 -2.35; O 2.74 -1.59 1.60; O 0.54 -2.76 2.29; O 3.59 -0.08 -0.59; O -1.80 -3.12 -0.59; O 1.36 -2.33 -2.53; O -3.44 1.06 0.98; O -3.19 -1.57 1.14; Si -1.66 -0.24 -3.34; Si 1.72 -1.80 2.82; Si -3.27 -0.21 1.97"}}, "cell 4": {"energy_above_the_free_gas_eV": {"r²SCAN+rVV10": -0.3, "rev-vdW-DF2": -0.3, "PBE0-D3(BJ)": -0.34, "r²SCAN": -0.09}, "r²SCAN+rVV10": {"zero-point_energy_above_the_free_gas's_eV": 0.03, "gas's_wavenumbers_per_cm": ["soft", "soft", 70, 100, 130, 140, 1310, 1310, 1320, 1550, 1550, 3000, 3120, 3130, 3130], "gas's_bonds_Å": [1.092, 1.092, 1.092, 1.092], "nearest_contacts_Å": "H···O 2.82, H···O 2.85, H···O 2.86, H···O 2.93, H···O 2.94, H···O 3.00", "gas's_Bader_charge": 0.01, "from_its_centre_to_the_untouched_film's_nearest_atom_Å": 3.38, "film's_largest_move_Å": "O 0.04", "film's_strain_energy_eV": 0.0, "film's_bonds_changed": "none", "gas's_atoms_from_its_centre_Å": "C 0.00 0.00 0.00; H -0.49 -0.93 0.28; H 0.31 0.53 0.90; H -0.70 0.62 -0.57; H 0.87 -0.22 -0.62", "film's_atoms_within_4_Å_of_that_centre": "O -0.52 -2.60 -2.12; O 0.48 3.08 -1.64; O 0.66 3.37 0.92; O 2.42 -2.57 0.45; O 2.16 -1.05 2.66; O 0.38 -2.86 2.16; O 2.78 2.28 -0.54; Si 1.53 3.32 -0.46; Si 1.93 -2.48 1.98; O -2.79 1.49 -2.29"}}, "cell 5": {"energy_above_the_free_gas_eV": {"r²SCAN+rVV10": -0.26, "rev-vdW-DF2": -0.19, "PBE0-D3(BJ)": -0.24, "r²SCAN": 0.01}, "r²SCAN+rVV10": {"zero-point_energy_above_the_free_gas's_eV": 0.06, "gas's_wavenumbers_per_cm": [80, 120, 170, 180, 190, 310, 1310, 1320, 1320, 1540, 1550, 3010, 3120, 3140, 3170], "gas's_bonds_Å": [1.088, 1.09, 1.092, 1.093], "nearest_contacts_Å": "H···O 2.44, H···O 2.58, H···O 2.73, H···O 2.76, H···O 2.79, H···O 2.82", "gas's_Bader_charge": 0.0, "from_its_centre_to_the_untouched_film's_nearest_atom_Å": 3.0, "film's_largest_move_Å": "O 0.09", "film's_strain_energy_eV": 0.02, "film's_bonds_changed": "none", "gas's_atoms_from_its_centre_Å": "C 0.00 0.00 0.00; H -0.26 0.89 0.58; H 0.47 -0.74 0.65; H 0.69 0.26 -0.81; H -0.91 -0.43 -0.42", "film's_atoms_within_4_Å_of_that_centre": "O 1.08 -2.47 -1.41; O -1.58 -0.52 2.63; O 0.85 0.02 3.09; O 0.15 1.38 -2.91; O -2.32 1.40 -1.86; O 3.46 0.37 -0.65; O 3.14 -0.02 1.95; Si -0.33 -0.98 3.56; Si -2.42 2.71 -0.94; Si -1.43 1.32 -3.22; Si 2.22 0.89 2.91; O -2.84 2.41 0.60; O -1.01 3.50 -1.01; O -2.45 -2.65 1.21; O 3.22 -2.04 0.16; Si -2.86 -1.36 2.13; Si 3.78 -0.60 0.60; Si 2.26 -3.15 -0.49; O 2.14 2.40 2.26"}}}, "run_times": ["r²SCAN+rVV10 relaxation and vibrations of the free gas, in VASP (5 atoms): 632 s on 16 vCPUs (Intel Xeon).", "single points in r²SCAN+rVV10, then rev-vdW-DF2, then r²SCAN, then PBE0-D3(BJ), in VASP, 16 runs (5 to 113 atoms): 166 to 1,689 s each on 16 vCPUs (AMD EPYC, Intel Xeon).", "r²SCAN+rVV10 relaxation of the film alone, in VASP, 9 runs (108 atoms): 171 to 2,828 s each on 16 vCPUs (AMD EPYC, Intel Xeon).", "the search for sites and paths with the learned potential PET-MAD-S 1.6, 5 runs (113 atoms): 2,052 to 5,808 s each on 16 vCPUs (AMD EPYC).", "r²SCAN+rVV10 relaxation of the gas at a site, in VASP, 17 runs (113 atoms): 166 to 393 s each on 16 vCPUs (AMD EPYC, Intel Xeon).", "r²SCAN+rVV10 search for the saddle at a top, in VASP, 11 runs (113 atoms): 310 to 790 s each on 16 vCPUs (AMD EPYC, Intel Xeon).", "r²SCAN+rVV10 relaxations from both sides of the highest top, in VASP, 5 runs (113 atoms): 1,010 to 1,867 s each on 16 vCPUs (AMD EPYC).", "single points in r²SCAN+rVV10, in VASP, 10 runs (108 atoms): 219 to 408 s each on 16 vCPUs (AMD EPYC, Intel Xeon).", "r²SCAN+rVV10 vibrations of the gas in the held film, in VASP, 10 runs (113 atoms): 1,176 to 1,712 s each on 16 vCPUs (AMD EPYC, Intel Xeon)."]}